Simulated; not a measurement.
{"formula": "Ag2NpO4", "space_group": "C2/m", "property": "magnetic ground state among collinear orders", "method": {"name": "r²SCAN", "program": "dft", "known_error": "On compounds of Ce, Yb and the actinides in our tests, it told rightly whether a magnet has a net moment or is an antiferromagnet in 29 of 41, and gave moments to 30 of 43 that have no magnetic order."}, "notes": ["The moments are spins alone, and a site's is that within a sphere whose radius is about 0.4 of its atom's shortest bond.", "A label such as O1 counts that element's sites, in the structure's order.", "The values with spin–orbit coupling rest on a further run, with no atom moved and the spins started along c. All the others leave it out. A small change in an actinide's spin doesn't show that the coupling matters little.", "A partly filled 5f shell has several states in r²SCAN, and a calculation can end in one that is up to 0.1 eV per atom above the lowest, with another gap and another ranking of the magnetic orders.", "The moments on neptunium are the spins alone, without the orbital moment, which opposes the spin and is usually as large or larger. The real moments on neptunium, and their order, may be quite different, or they may vanish.", "r²SCAN puts the filled 5f levels of neptunium too high and the empty ones too low, so the real gap may be much wider than r²SCAN's, as it was by 1.5 to 2 eV in our tests of three dioxides.", "With spin–orbit coupling a gap in r²SCAN is usually too narrow, so it needn't be nearer the real one than the gap without."], "caution": "Some of these results are doubtful; see the notes after them.", "structure": {"cell": {"a": 12.771, "b": 3.489, "c": 5.121, "beta": 114.5}, "sites": [["Ag", "4i", 0.299, 0, 0.2621], ["Np", "2a", 0, 0, 0], ["O", "4i", 0.142, 0, 0.3386], ["O", "4i", 0.4432, 0, 0.1581]], "relaxed_in": "r²SCAN", "starting_structure": "a calculated one from the Alexandria database"}, "values": {"magnetic_order": "antiferromagnetic", "kind_of_order_is_decided_in_this_method": true, "net_moment_μB_per_formula_unit": 0.0, "site_moments_μB": {"Np": [0.93, -0.93], "O1": [0.04, -0.04]}, "with_spin_orbit": {"sizes_of_spin_moments_μB": {"Np": 0.85}}, "without_it_on_the_same_k_points": {"sizes_of_spin_moments_μB": {"Np": 0.93}}, "list_of_orders": [{"order": "the ground state's order (spins opposed in all of the Np–Np pairs at 3.49 Å, none at 5.12 Å and half at 6.55 Å)", "energy_meV_per_magnetic_atom": -5.9}, {"order": "spins opposed in all of the Np–Np pairs at 3.49 Å, all at 5.12 Å and half at 6.55 Å", "energy_meV_per_magnetic_atom": -5.9}, {"order": "spins opposed in half of the Np–Np pairs at 3.49 Å, none at 5.12 Å and 1/4 at 6.55 Å", "energy_meV_per_magnetic_atom": -2.9}, {"order": "spins opposed in none of the Np–Np pairs at 3.49 Å, none at 5.12 Å and all at 6.55 Å", "energy_meV_per_magnetic_atom": -0.6}, {"order": "parallel spins", "energy_meV_per_magnetic_atom": 0}]}, "ground_state": {"method": "r²SCAN", "program": "dft", "energy_above_hull_meV_per_atom": 0}, "notes_on_the_results": {"notes": ["By their coarse meshes of k-points, the list's energies can be several meV off.", "Spins are opposed in all of the Np–Np pairs at 3.49 Å. The spins form alternating (110) layers, 3.3 Å apart.", "This is the lowest state found from eight collinear starts. The list's distances and energies, per Np, are from rougher runs with fewer k-points, on the structure relaxed from parallel spins. With the full k-points, and relaxed only where that promised a gain, this state lies 5.9 meV per Np below parallel spins. Relaxing this order promised next to no gain, so its structure is the one to which the parallel start relaxed. The list leaves out further states, from −0.6 up."]}}